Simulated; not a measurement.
{"formula": "Nb2CSe2", "space_group": "R-3m", "property": "optical response and colour of a metal", "method": {"name": "r²SCAN+rVV10", "program": "dft", "known_error": "In our tests on 21 metals, its reflectance near 633 nm missed the measured one by 4 percentage points in the median, but by 19 to 28 in copper, TiN and AuAl₂, and in an earlier test by 38 in VN."}, "notes": ["The spectrum is that of independent particles, without local fields or spin–orbit coupling. The free electrons' damping isn't calculated, but taken as 0.1 eV. The transitions between bands are smeared by 0.1 eV, and their lifetimes, which would smooth peaks and dips, are left out.", "A reflectance is a flat surface's at normal incidence, and the colour is that of its mirror reflection in daylight. They and ε are means over polarisations. The film is free-standing and has that mean ε, and the sunlight is AM1.5G. The sphere is far smaller than the wavelength, and a value for a range is a mean over photon energy. The dip is the lowest clear local minimum from 390 to 750 nm, and its place is only rough.", "Local fields would change ε most for light polarised perpendicular to its layers.", "The lowest plasmon is taken as the first energy at which ε₁ rises through zero with an ε₂ under 2, or under 5 if that zero is sharp. The strongest peak of energy loss can lie far higher. Over 8 eV ε₁ often grazes zero, so the plasmon can be many eV wide, and another zero could have counted. Its energy hasn't been tested against measurement."], "caution": "The crystal's structure or ground state is in some doubt; see the notes after the results.", "values": {"unscreened_plasma_energy_of_free_electrons_eV": 3.17, "least_unscreened_plasma_energy_over_polarisations_eV": 1.3, "polarisation_of_plasmon_and_onset": "across c", "lowest_plasmon_eV": 21.48, "interband_onset_eV": null, "reflectance_percent": {"450 nm": 41, "550 nm": 36, "633 nm": 39, "650 nm": 41}, "permittivity_at_633_nm": {"ε1": 10, "ε2": 9.2}, "dip_in_reflectance": {"wavelength_nm": 530, "reflectance_percent": 35}, "interband_ε2": {"0.5 eV": 32, "0.75 eV": 32, "1 eV": 26, "1.25 eV": 8.8, "1.5 eV": 10, "2 eV": 10, "3 eV": 14, "5 eV": 9.5}, "colour_CIELAB": {"L*": 67, "a*": 4, "b*": -4, "C*": 6}, "sunlight_absorbed_by_an_opaque_piece_percent": 53, "daylight_through_a_10_nm_film_percent": 37, "width_of_hyperbolic_range_eV": 0.0, "absorption_of_a_small_sphere_in_water_um2_per_um3": {"400 to 700 nm": 12, "700 to 1350 nm": 6.3}, "mean_interband_ε2_from_800_to_2500_nm": 21}, "structure": {"cell": {"a": 3.326, "c": 27.357}, "sites": [["Nb", "6c", 0, 0, 0.3757], ["C", "3a", 0, 0, 0], ["Se", "6c", 0, 0, 0.2257]], "relaxed_in": "r²SCAN+rVV10", "starting_structure": "a calculated one from the Alexandria database"}, "ground_state": {"method": "r²SCAN+rVV10", "program": "dft", "energy_above_hull_meV_per_atom": 12, "magnetic_order": "none"}, "notes_on_the_results": {"notes": ["The free electrons' plasma energy is 3.17 eV (3.8 across c and 1.3 along c). The plasmon is given for light polarised across c, where the crystal conducts best. That polarisation's ε₁ first rises through zero at 1.89 eV, but with an ε₂ of 8.3 that is too damped to count as a plasmon. The lowest zero that is sharp, or has little loss, is the plasmon at 21.48 eV.", "Up to 8 eV, the mean ε₂ of the transitions between bands has local peaks of 32 at 0.6 eV, 15 at 3.8 eV and 8.2 at 7.6 eV. For light polarised across c, the ε₂ of the transitions between bands is already over 1 at 0.3 eV, the lowest energy that is looked at, so no onset is given. A clear window, in which it stays under 1 just above the plasmon, is looked for only where the plasmon lies under 5 eV.", "At 633 nm, by axis, ε is 1.4 + 7.6i across c and 27 + 13i along c. Depending on the polarisation, it reflects 34% across c and 49% along c, a contrast of 15 points.", "Between 0.5 and 5 eV, a small sphere of it in water absorbs with its most prominent peak at 1.90 eV, where its cross-section for each volume is 14 μm² per μm³ and ε is 0.12 + 8.2i for the polarisation that absorbs most. By 5 eV that cross-section has risen further, to 54. The sphere's plasmon needs ε₁ near −3.5 and a small ε₂.", "From 0.3 eV, the lowest energy that is looked at, to 1.89 eV, ε₁ is negative for one polarisation and positive for another, and that is the widest of several such stretches. But to count as hyperbolic it has to be larger in size than ε₂ in both, and no such range is 0.05 eV wide. Within that stretch it comes nearest at 1.20 eV, where ε is −15 + 15i across c and 17 + 2.0i along c.", "The remaining notes are on the crystal's structure and ground state.", "The crystal's relaxation moved far from the starting structure.", "The crystal's relaxation began in space group C2/m with 5 atoms in the primitive cell, and ended within 0.03 Å of the higher symmetry of space group R-3m.", "The crystal lies 12 meV per atom above another structure of this formula, one from our own calculations in space group P3m1."]}, "run_times": {"this_property": ["r²SCAN+rVV10 single point with independent-particle optics (5 atoms, 676 k-points, 69 bands, k·p interpolation between the k-points): 75 s on 4 vCPUs (Intel Xeon)."]}}